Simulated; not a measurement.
{"formula": "Tl3Sc2US6", "space_group": "C2/m", "property": "effective masses", "method": {"name": "r²SCAN without spin–orbit coupling or phonons, as the bare bands' conductivity masses, averaged over each edge's carriers at 300 K", "program": "The DFT code and BoltzTraP2 26.3.1", "known_error": "We have no test on magnets or on bands as narrow as its holes', whose masses depend strongly on the functional, and whose real carriers often hop as small polarons."}, "notes": ["A carrier's mass is the harmonic mean over directions.", "The distance to the next band is the least at one k-point, among the states within 0.1 eV of the edge.", "The moments are held in their order, which a real crystal may have lost at 300 K. Another order, even of nearly the same energy, can halve or double a heavy mass.", "In reality an actinide's 5f bands are much changed by spin–orbit coupling and by correlation, which are left out, so the figures for any edge that is made of them are only a rough guide.", "The remaining notes are on the crystal's structure and ground state.", "A partly filled 5f shell has several states in r²SCAN, and a calculation can end in one that is up to 0.1 eV per atom above the lowest, with another gap and another ranking of the magnetic orders.", "The ground state's moments on uranium are the spins alone, without the orbital moments that spin–orbit coupling brings. The real moments on uranium, and their order, may be quite different, or they may vanish.", "r²SCAN puts the filled 5f levels of uranium too high and the empty ones too low, so the real gap may be much wider than r²SCAN's.", "The ground state's two gaps alone don't show whether spin–orbit coupling has inverted the bands.", "With spin–orbit coupling a gap in r²SCAN is usually too narrow, unless the bands are inverted, so it needn't be nearer the real one than the gap without.", "r²SCAN can choose the wrong magnetic order, or give one to a crystal that really has none."], "caution": "Some of these results are doubtful; see the notes after them.", "values": {"electron_mass_mₑ": 1.2, "electron_masses_by_direction_mₑ": {"at 19° from the normal to the bc plane": 1.0, "at 19° from c": 1.1, "along b": 1.6}, "electron_density_of_states_mass_mₑ": 1.4, "effective_density_of_conduction_states_at_300_K_per_cm3": 4.2e+19, "distance_to_the_next_conduction_band_of_its_spin_eV": 0.1, "hole_mass_mₑ": 14, "hole_masses_by_direction_mₑ": {"at 2° from a": 9.0, "along b": 14, "at 2° from the normal to the ab plane": 29}, "hole_density_of_states_mass_mₑ": 12, "effective_density_of_valence_states_at_300_K_per_cm3": 1.1e+21, "distance_to_the_next_valence_band_of_its_spin_eV": 0.0}, "structure": {"cell": {"a": 6.756, "b": 11.679, "c": 7.856, "beta": 106.6}, "sites": [["Tl", "2a", 0, 0, 0], ["Tl", "4g", 0, 0.3355, 0], ["Sc", "4h", 0, 0.1665, 0.5], ["U", "2d", 0, 0.5, 0.5], ["S", "4i", 0.2118, 0, 0.6899], ["S", "8j", 0.24, 0.3242, 0.6931]], "relaxed_in": "r²SCAN", "starting_structure": "a calculated one from the Alexandria database"}, "ground_state": {"method": "r²SCAN", "program": "dft", "energy_above_hull_meV_per_atom": 23, "magnetic_order": "antiferromagnetic"}, "notes_on_the_results": {"notes": ["The gap of these bands, 0.42 eV, is well under HSE06's, 0.93, so their edges may be other states than the real ones, or have other shapes.", "The magnetic cell is twice as large as the crystal's primitive cell. That folds the bands, so the next band can be the same one, brought from another wavevector."]}, "run_times": {"this_property": ["r²SCAN single point with band energies, 5 runs (24 atoms, 80 k-points, spin-polarised): from 2.3 min (bands at 320 k-points) to 6.3 min (bands at 262 k-points) on 16 vCPUs, summing to 21 min.", "BoltzTraP2, band interpolation and Boltzmann transport (24 atoms, 18 bands, 467 irreducible k-points): 6 s on 4 vCPUs (AMD EPYC).", "Together these used 5.6 vCPU-hours."]}}